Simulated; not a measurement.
{"formula": "Cu2C4N2H4SI2", "space_group": "P-1", "property": "refractive index and optical absorption", "method": {"name": "r²SCAN+rVV10 by independent particles, moved to HSE06's gap, without excitons, local fields, phonons or spin–orbit coupling", "program": "dft", "known_error": "In our tests on 54 crystals with direct gaps over 1.2 eV, it missed the refractive index measured below the gap by 3% on average, while Abbe numbers were about a quarter too high, and absorption near the edge was often only half the measured."}, "notes": ["Local fields would lower the index and the absorption most for light polarised perpendicular to its chains. If p, d or f levels of I form a band edge, spin–orbit coupling mixes them, which can brighten a weak or forbidden transition, though not one that parity forbids, and can shrink the spread between polarisations.", "The onsets share the error of HSE06's gap. In our tests on 80 compounds of Cu or Ag, HSE06 missed the measured gap by 0.35 eV on average, and was usually too narrow.", "The remaining notes are on the crystal's structure and ground state.", "r²SCAN binds monovalent Cu in halides too weakly against divalent Cu and the metal, by 0.3 to 0.5 eV for each Cu atom in our tests against measurement. So it makes the real CuCl, CuBr and CuI unstable, and halides with less Cu too stable.", "r²SCAN+rVV10 puts Cu's and Ag's filled d levels too high, so such a compound's gap is typically 0.6 to 1.1 eV too narrow, and can close."], "caution": "Some of these results are doubtful; see the notes after them.", "values": {"refractive_index_at_long_wavelengths": 2.22, "electronic_permittivity": 4.94, "refractive_index_at_589_nm": 2.64, "refractive_index_at_589_nm_by_polarisation": {"at 33° from c": 2.29, "at 47° from b": 2.56, "at 28° from a": 3.02}, "birefringence_at_long_wavelengths": 0.329, "birefringence_at_589_nm": 0.73, "abbe_number": null, "onset_of_direct_absorption_at_1_per_μm_eV": 2.09, "onset_above_band_gap_eV": 0.11, "onset_of_direct_absorption_at_10_per_μm_eV": 2.28, "direct_absorption_at_589_nm_per_μm": 1.2, "efficiency_of_an_ideal_solar_cell_0.5_μm_thick_by_direct_absorption_percent": 20.2}, "structure": {"cell": {"a": 7.259, "b": 7.898, "c": 8.647, "alpha": 98.1, "beta": 100.81, "gamma": 109.97}, "sites": [["Cu", "2i", 0.0922, 0.2268, 0.0476], ["Cu", "2i", 0.1578, 0.581, 0.1144], ["C", "2i", 0.295, 1.0006, 0.5833], ["C", "2i", 0.3035, 0.8405, 0.622], ["C", "2i", 0.3913, 0.9838, 0.1731], ["C", "2i", 0.4558, 0.1644, 0.6648], ["N", "2i", 0.3887, 0.8258, 0.2181], ["N", "2i", 0.4605, 0.8527, 0.739], ["H", "2i", 0.1724, 0.9996, 0.4898], ["H", "2i", 0.1936, 0.7029, 0.5642], ["H", "2i", 0.464, 0.2941, 0.6327], ["H", "2i", 0.4677, 0.7347, 0.7701], ["S", "2i", 0.2253, 0.9897, 0.009], ["I", "2i", 0.1955, 0.4199, 0.8371], ["I", "2i", 0.2172, 0.3778, 0.3492]], "relaxed_in": "r²SCAN+rVV10", "starting_structure": "a measured one from the Crystallography Open Database"}, "ground_state": {"method": "r²SCAN+rVV10", "program": "dft", "energy_above_hull_meV_per_atom": 192, "magnetic_order": "none"}, "notes_on_the_results": {"notes": ["Every transition is moved up by 0.93 eV, which makes the least direct gap 1.99 eV, as in HSE06. That is also its band gap, to within 0.02 eV.", "The transition across r²SCAN+rVV10's least direct gap, at Γ, is forbidden or nearly so: its Kane energy 2|p|²/m is under 0.01 eV. The first transition at that point whose mean Kane energy is 1 eV or more lies 2.47 eV higher.", "Some polarisation reaches 1 per μm at 2.02 eV, and at 2.22 eV all of them do, a spread of 0.19 eV. The first polarisation lies at 25° from a and the last at 28° from c, 84° apart.", "Up to 9 eV, the mean ε₂, smoothed, has 5 peaks, of which the lowest in energy and the most prominent are 1.8 at 2.3 eV, 4.0 at 3.1 eV, 4.1 at 5.5 eV and 5.8 at 8.0 eV.", "Light of 589 nm lies above the direct gap, so the index there is the real part of a complex one, which we haven't tested and which can change fast with the wavelength. The mean index rises by 0.1783 from 656 to 486 nm, for an Abbe number of 9.3, which doesn't count, since the crystal absorbs at or near those wavelengths.", "Sunlight (AM1.5G) offers 15.1 mA/cm² above the band gap of 1.98 eV, of which a film 500 nm thick on a mirror, with no reflection at its front, absorbs 13.1. With only the radiative loss of a perfect absorber with that gap, a film's efficiency would be 20.2%.", "Spin–orbit coupling, which is left out, narrows the least direct gap by 0.10 eV, and may move the onsets by as much."]}, "run_times": {"this_property": ["HSE06 single point with band energies (30 atoms, 36 k-points, bands at 7 k-points): 67 s on 32 vCPUs (AMD EPYC).", "r²SCAN+rVV10 single point with independent-particle optics, 2 runs (30 atoms, 48 k-points): 42 s (1 k-point for the optics, 39 empty bands) and 9.5 min (94 empty bands) on 16 vCPUs (AMD EPYC).", "Together these used 3.3 vCPU-hours."]}}